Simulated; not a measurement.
{"formula": "La2Ti2O7", "space_group": "C2/m", "property": "lattice thermal conductivity", "of": {"temperature_K": 300}, "method": {"name": "the phonons' Boltzmann equation with three-phonon, four-phonon and isotope scattering, and wave-like tunnelling between branches, on forces from r²SCAN", "program": "The DFT code, phono3py 4.13 and FourPhonon 1.3, with our own scripts for the force constants", "known_error": "In our test of r²SCAN near 300 K on 44 crystals that are bonded in three dimensions, it lay typically 13% above single crystals' measured values and 50% above polycrystals', and one in ten was off by a factor of 2."}, "notes": ["The crystal is taken as perfectly ordered, and any mixing of its elements on one kind of site, as in a solid solution, would usually lower the conductivity, and greatly if their masses differ widely.", "The conductivity is a mean over directions, for the perfect lattice as it is at 0 K, whether or not that survives to this temperature.", "The force constants were fitted to the forces in 128 randomly displaced supercells, with Born charges found by perturbation theory with r²SCAN.", "The strongest bonds set the cubic forces' share, which says little of a loosely held atom.", "The carriers' medians are weighted by the heat that each mode carries, and that of the free path needn't be the product of the other two. These medians follow whichever modes still carry the heat, so more scattering can raise them.", "Branches are counted from the lowest at each wavevector.", "The phonons' mesh has 770 wavevectors, and a listed mode's share of the heat is that of all its equivalent wavevectors together. The modes nearest Γ also stand for the longer waves that the mesh misses, so their shares, and those of the lowest frequencies, depend on the mesh.", "Tunnelling between branches is in the conductivity, and is left out of the shares of the heat and of the medians.", "An element's sites are numbered in the order in which the structure lists them.", "Wavevectors q are in the reciprocal axes of the conventional cell. After ≡ comes the shortest equivalent one.", "The remaining notes are on the crystal's structure and ground state.", "In a wide-gap oxide of Ti, V, Nb, Ta, Mo or W, the gap in r²SCAN is typically 0 to 15% below the measured edge of absorption, by our tests."], "caution": "The crystal's structure or ground state is in some doubt; see the notes after the results.", "values": {"conductivity_W_per_m_K": 3.8, "conductivity_by_axis_W_per_m_K": {"a": 5.2, "b": 2.7, "c": 3.5}, "isotopically_pure_conductivity_W_per_m_K": 3.8, "conductivity_in_100_nm_grains_W_per_m_K": 3.0, "conductivity_by_axis_within_one_100_nm_grain_W_per_m_K": {"a": 4.2, "b": 2.1, "c": 2.7}, "frequency_below_which_heat_is_carried_in_100_nm_grains_cm-1": {"50%": 69, "90%": 279}, "percent_of_heat_by_the_lowest_three_branches_in_100_nm_grains": 59, "lattice_thermal_diffusivity_mm2_per_s": 1.9, "isochoric_heat_capacity_MJ_per_m3_K": 1.97, "heat_carriers": {"median_free_path_nm": 12, "median_speed_km_per_s": 2.7, "median_lifetime_ps": 4.6, "percent_of_heat_capacity_that_carries_half_the_heat": 2.2}, "frequency_below_which_heat_is_carried_cm-1": {"50%": 56, "90%": 244}, "percent_of_heat_by_frequency_cm-1": {"0 to 50": 44, "50 to 100": 29, "100 to 150": 11, "150 to 200": 4, "200 to 250": 3, "250 to 300": 3, "300 to 350": 2, "350 to 400": 1, "over 400": 4}, "percent_of_heat_by_branch": {"1": 22, "2": 30, "3": 15, "4": 5, "5": 3, "6": 3, "7 to 33": 22}, "modes_that_carry_the_most_heat": [{"branch": 2, "at": "q = (0, 1/5, 1/11)", "equivalent_wavevectors": 4, "frequency_cm-1": 24, "speed_km_per_s": 4.3, "lifetime_ps": 23, "percent_of_heat": 2.4}, {"branch": 2, "at": "q = (0, 0, 1/11)", "equivalent_wavevectors": 2, "frequency_cm-1": 19, "speed_km_per_s": 3.4, "lifetime_ps": 66, "percent_of_heat": 2.2}, {"branch": 2, "at": "q = (1/7, 1/5, −1/11)", "equivalent_wavevectors": 4, "frequency_cm-1": 31, "speed_km_per_s": 3.6, "lifetime_ps": 32, "percent_of_heat": 2.2}, {"branch": 2, "at": "q = (0, 1/5, 0)", "equivalent_wavevectors": 2, "frequency_cm-1": 25, "speed_km_per_s": 3.5, "lifetime_ps": 48, "percent_of_heat": 2.1}, {"branch": 3, "at": "q = (0, 0, 1/11)", "equivalent_wavevectors": 2, "frequency_cm-1": 32, "speed_km_per_s": 5.4, "lifetime_ps": 23, "percent_of_heat": 1.9}, {"branch": 1, "at": "q = (1/7, 0, 0)", "equivalent_wavevectors": 2, "frequency_cm-1": 19, "speed_km_per_s": 3.4, "lifetime_ps": 47, "percent_of_heat": 1.7}, {"branch": 1, "at": "q = (1/7, 1/5, 1/11)", "equivalent_wavevectors": 4, "frequency_cm-1": 24, "speed_km_per_s": 3.5, "lifetime_ps": 29, "percent_of_heat": 1.7}, {"branch": 2, "at": "q = (1/7, 0, 0)", "equivalent_wavevectors": 2, "frequency_cm-1": 21, "speed_km_per_s": 3.1, "lifetime_ps": 54, "percent_of_heat": 1.6}], "heat_capacity_weighted_anharmonic_linewidth_percent_of_frequency": 3.0, "cubic_forces_at_classical_thermal_displacements_percent_of_harmonic": 16, "four_phonon_percent_of_heat_carrying_phonons_scattering": 13, "tunnelling_percent_of_conductivity": 9}, "structure": {"cell": {"a": 7.484, "b": 9.592, "c": 5.157, "beta": 101.18}, "sites": [["La", "4g", 0, 0.3005, 0], ["Ti", "4i", 0.2292, 0, 0.418], ["O", "2c", 0, 0, 0.5], ["O", "4i", 0.3955, 0, 0.725], ["O", "8j", 0.2437, 0.1552, 0.2221]], "relaxed_in": "r²SCAN", "starting_structure": "a calculated one from the Alexandria database"}, "ground_state": {"method": "r²SCAN", "program": "dft", "energy_above_hull_meV_per_atom": 88, "magnetic_order": "none"}, "notes_on_the_results": {"notes": ["The conductivity would be 16% higher without four-phonon scattering, and 1% lower in the relaxation-time approximation.", "Our own correction for the longest sound waves, which phono3py's mesh samples poorly, gives 10% of the conductivity.", "The grains' walls are taken to scatter every phonon. The conductivity in grains includes 0.36 W/(m K) of tunnelling, which was calculated again with the walls' scattering added to the modes' widths. The values by axis within one grain include tunnelling.", "Tunnelling isn't calculated again for the mean values without four-phonon scattering and with one isotope of each element, but is held at 0.35 W/(m K).", "By the fitted force constants, the lowest optical mode at Γ is 77 cm⁻¹, moving the atoms mostly along c, with 93% of its kinetic energy on La; and the lowest mode of the waves that double the cell, at q = (1, 0, 1/2) ≡ (0, 1, 1/2), is 34 cm⁻¹, with 70% of its kinetic energy on La, 17% on O (11% on O3) and 13% on Ti. Under 40 cm⁻¹ the fit can be off by tens of cm⁻¹, and can hide a weak instability. A mode can be low because its atoms are heavy, so these shares needn't show which atom is held most loosely.", "A separate calculation of its harmonic spectrum, by frozen waves, found no imaginary mode at its own wavevectors.", "The remaining notes are on the crystal's structure and ground state.", "The crystal lies 88 meV per atom above another structure of this formula, a measured one (COD 1001022) in space group P2_1."]}, "run_times": {"this_property": ["Drawing of randomly displaced supercells: 1 s on 4 vCPUs (AMD EPYC).", "r²SCAN single point, 100 runs: from 10 s (33 atoms, 4 k-points) to 27 s (44 atoms, 2×2×2 k-mesh) on 4 vCPUs (AMD EPYC), summing to 31 min.", "r²SCAN single point, 32 runs (55 atoms): from 9 s (6 k-points) to 17 s (2×2×2 k-mesh) on 16 vCPUs (AMD EPYC), summing to 6.4 min.", "r²SCAN DFPT permittivity and Born charges with their ground state (11 atoms, 48 k-points, further k-points of its own for the field's response): 13 s on 16 vCPUs (AMD EPYC).", "phono3py and FourPhonon, phonon Boltzmann transport with three-phonon scattering and randomly sampled four-phonon processes, after a fit of force constants to given forces (11 atoms, 770 three-phonon q-points): 5.3 min on 16 vCPUs (Intel Xeon).", "Together these used 5.2 vCPU-hours."]}}